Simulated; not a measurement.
{"formula": "LaIn2AlS6", "space_group": "C2/c", "property": "refractive index and optical absorption", "method": {"name": "r²SCAN+rVV10 by independent particles, moved to HSE06's gap, without excitons, local fields, phonons or spin–orbit coupling", "program": "dft", "known_error": "In our tests on 54 crystals with direct gaps over 1.2 eV, it missed the refractive index measured below the gap by 3% on average, while Abbe numbers were about a quarter too high, and absorption near the edge was often only half the measured."}, "notes": ["r²SCAN+rVV10 misplaces the f levels of La, so the transitions from or to them are unreliable.", "The onsets share the error of HSE06's gap. In our tests on 150 semiconductors to which it gave 1 to 4 eV, HSE06 missed the measured gap by 0.3 eV on average, and was up to about 1 eV too narrow in ionic ones.", "The remaining notes are on the crystal's structure and ground state.", "The gap in r²SCAN+rVV10 is typically 20 to 30% too narrow, by our tests."], "structure": {"cell": {"a": 13.05, "b": 11.237, "c": 7.409, "beta": 113.32}, "sites": [["La", "4e", 0, 0.1618, 0.25], ["In", "8f", 0.1805, 0.4411, 0.1888], ["Al", "4e", 0, 0.8214, 0.25], ["S", "8f", 0.1098, 0.0578, 0.6541], ["S", "8f", 0.1264, 0.2459, 0.0313], ["S", "8f", 0.1363, 0.3867, 0.4726]], "relaxed_in": "r²SCAN+rVV10", "starting_structure": "a calculated one from the Alexandria database"}, "values": {"refractive_index_at_long_wavelengths": 2.37, "electronic_permittivity": 5.6, "refractive_index_at_589_nm": 2.51, "refractive_index_at_589_nm_by_polarisation": {"at 6° from a": 2.48, "along b": 2.5, "nearly perpendicular to the ab plane": 2.54}, "birefringence_at_long_wavelengths": 0.066, "birefringence_at_589_nm": 0.057, "abbe_number": 12, "onset_of_direct_absorption_at_1_per_μm_eV": 3.08, "onset_above_band_gap_eV": 0.06, "onset_of_direct_absorption_at_10_per_μm_eV": 3.48, "direct_absorption_at_589_nm_per_μm": 0, "efficiency_of_an_ideal_solar_cell_0.5_μm_thick_by_direct_absorption_percent": 3.8}, "ground_state": {"method": "r²SCAN+rVV10", "program": "dft", "energy_above_hull_meV_per_atom": 106, "magnetic_order": "none"}, "notes_on_the_results": {"notes": ["Every transition is moved up by 0.60 eV, which makes the least direct gap 3.01 eV, as in HSE06. That is also its band gap.", "The transition across r²SCAN+rVV10's least direct gap, at Γ, is allowed: its Kane energy 2|p|²/m is 1.74 eV, as a mean over polarisations.", "Some polarisation reaches 1 per μm at 3.02 eV, and at 3.30 eV all of them do, a spread of 0.28 eV. The first polarisation lies nearly perpendicular to the bc plane and the last along b, 90° apart.", "Up to 10 eV, the mean ε₂, smoothed by 0.1 eV, has a peak of 8.3 at 6.6 eV.", "Sunlight (AM1.5G) offers 1.8 mA/cm² above the band gap of 3.01 eV, of which a film 500 nm thick on a mirror, with no reflection at its front, absorbs 1.5. With only the radiative loss of a perfect absorber with that gap, a film's efficiency would be 3.8%."]}, "run_times": {"this_property": ["HSE06 single point with band energies (20 atoms, 3×3×3 k-mesh, bands at 5 k-points): 36 s on 16 vCPUs (AMD EPYC).", "r²SCAN+rVV10 single point with independent-particle optics (20 atoms, 36 k-points, 191 bands, k·p interpolation between the k-points): 43 s on 16 vCPUs (AMD EPYC).", "r²SCAN+rVV10 single point with independent-particle optics (20 atoms, 36 k-points, 1 k-point for the optics, 59 empty bands): 16 s on 16 vCPUs (AMD EPYC).", "Together these used 25 vCPU-minutes."]}}